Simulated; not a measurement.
{"series": "Sb in place of the X (X is the site's own atom), at the dangling bond that H106 leaves in a stack of SiO₂ on Si(001) (model 3), and in stacks of the same bonding, by the channel's share of Ge", "what_changes": "the channel's share of Ge", "about": "These values are gathered from the members' own records, and the series may have further members that aren't given here. A pair of members is compared in the methods that have both. The methods disagree on it if two put it in opposite orders, each by more than any stated margin, and it's otherwise too close to tell if one is within that margin. Signs are counted likewise. A percentage is null where the mean size is within the margin. Agreement between methods doesn't show that they're right.", "quantities": [{"quantity": "the energy that passivation takes up, in eV, with atoms exchanged with their elements and the Fermi level at mid-gap in the material that each member names", "methods_and_checks": [{"for": ["0%: a dangling bond on Si, backed by three Si (a centre of the Pb family), with Si"], "about": "Plane-wave PAW DFT, with waves that fade out about a cutoff of 510 eV and end at 561, the one k-point (¼, ¼, ¼) and 0.01 eV of Gaussian smearing. The meta-GGA r²SCAN and the screened hybrid HSE06 each relaxed all the atoms, at a fixed lattice. The learned potential PET-MAD proposed the forms. Each defect is in its lowest held charge, and a group such as OH is whole unless a note says otherwise. A layer's band edges are calculated apart, in the same functional on a k-mesh, and lined up by the potential at its inner atoms. They are the bulk material's, and lack a thin layer's confinement, though a monolayer's are those of the lone sheet. A crystal's have r²SCAN's shift from spin–orbit coupling, which nothing else has, and a glass's lie in the tails of its bands. Against 10 measured activation energies of H₂'s reaction with dangling bonds and of the H's loss, with zero-point terms, HSE06 was 0.35 eV off on average (16% of their size). That missed our marks, but beat predicting no change between like cases. The others' mean misses were: HISS 0.36 eV (17%), r²SCAN 0.39 eV (18%). At the Si and Ge of a channel, its barriers counted from H₂ in the gas were on average 0.33 eV too low (21%), and its energies to free an H atom 0.48 eV too high (18%). Some of the measured barriers count from H₂ dissolved in the oxide, which could move that first error by 0.1 eV (6%) either way. Those are all in Si, SiGe, SiC or SiO₂, and no other material's, passivant's or step's energy was checked. r²SCAN's anharmonic X–H stretches were on average 2.6% from 12 measured ones, some of them on free surfaces. That failed our check, as it did no better between like cases than predicting no change. Against 10 measured levels of dangling bonds at Si and SiC under SiO₂, HSE06 was 0.58 eV off on average (28% of the gap). That failed our check, as it did no better between like cases than predicting no change. On Si its +1/0 levels were on average 0.31 eV too low (28%), and its 0/−1 levels 0.13 eV too high (12%). On SiC those of a C adatom over a second-layer C, which may not be the measured centre, were 2.01 eV too high (62%). Against 46 measured levels of main-group defects in bulk crystals, placed in the middle of such stacks' channels, HSE06 gave a value for 43, and was 0.13 eV off on average (7% of the gap). That missed our marks, but beat predicting no change between like cases. Against 24 measured levels of transition metals placed likewise, HSE06 was 0.18 eV off on average (13% of the gap). That passed our check. Against 9 measured levels in insulators, which are less surely assigned, HSE06 gave a value for 7, and was 0.54 eV off on average (8% of the insulator's calculated gap), mostly too low. That missed our marks, but beat predicting no change between like cases. Against 36 measured valence offsets at insulators, HSE06 was 0.73 eV off on average (36% of their size), mostly too low. That missed our marks, but beat predicting no change between like cases. HSE06's isotropic hyperfine couplings were a median of 22% from 9 measured ones. That missed our marks, but beat predicting no change between like cases. For SiO₂ on Si(001) (model 3), the HSE06 barrier for holes from Si into amorphous SiO₂, as a mean over its interfaces, is 0.69 eV (15%) under the median of 4 laboratories' measurements. For SiO₂ on Si(001) (model 3), the HSE06 barrier for electrons from the valence edge of Si into amorphous SiO₂, as a mean over its interfaces, is 0.55 eV (13%) under the median of 2 laboratories' measurements. On SiO₂ on Si(001) (model 3): The disorder of so small a cell leaves a built-in field of about 0.5 V/nm in the film, in HSE06, which shifts its levels with depth."}, {"for": ["25%: a dangling bond on Si, backed by two Si and one Ge (a centre of the Pb family), with Si₀.₇₅Ge₀.₂₅"], "about": "Plane-wave PAW DFT, with waves that fade out about a cutoff of 510 eV and end at 561, the one k-point (¼, ¼, ¼) and 0.01 eV of Gaussian smearing. The meta-GGA r²SCAN and the screened hybrid HSE06 each relaxed all the atoms, at a fixed lattice. The learned potential PET-MAD proposed the forms. Each defect is in its lowest held charge, and a group such as OH is whole unless a note says otherwise. A layer's band edges are calculated apart, in the same functional on a k-mesh, and lined up by the potential at its inner atoms. They are the bulk material's, and lack a thin layer's confinement, though a monolayer's are those of the lone sheet. A crystal's have r²SCAN's shift from spin–orbit coupling, which nothing else has, and a glass's lie in the tails of its bands. Against 10 measured activation energies of H₂'s reaction with dangling bonds and of the H's loss, with zero-point terms, HSE06 was 0.35 eV off on average (16% of their size). That missed our marks, but beat predicting no change between like cases. The others' mean misses were: HISS 0.36 eV (17%), r²SCAN 0.39 eV (18%). At the Si and Ge of a channel, its barriers counted from H₂ in the gas were on average 0.33 eV too low (21%), and its energies to free an H atom 0.48 eV too high (18%). Some of the measured barriers count from H₂ dissolved in the oxide, which could move that first error by 0.1 eV (6%) either way. Those are all in Si, SiGe, SiC or SiO₂, and no other material's, passivant's or step's energy was checked. r²SCAN's anharmonic X–H stretches were on average 2.6% from 12 measured ones, some of them on free surfaces. That failed our check, as it did no better between like cases than predicting no change. Against 10 measured levels of dangling bonds at Si and SiC under SiO₂, HSE06 was 0.58 eV off on average (28% of the gap). That failed our check, as it did no better between like cases than predicting no change. On Si its +1/0 levels were on average 0.31 eV too low (28%), and its 0/−1 levels 0.13 eV too high (12%). On SiC those of a C adatom over a second-layer C, which may not be the measured centre, were 2.01 eV too high (62%). Against 46 measured levels of main-group defects in bulk crystals, placed in the middle of such stacks' channels, HSE06 gave a value for 43, and was 0.13 eV off on average (7% of the gap). That missed our marks, but beat predicting no change between like cases. Against 24 measured levels of transition metals placed likewise, HSE06 was 0.18 eV off on average (13% of the gap). That passed our check. Against 9 measured levels in insulators, which are less surely assigned, HSE06 gave a value for 7, and was 0.54 eV off on average (8% of the insulator's calculated gap), mostly too low. That missed our marks, but beat predicting no change between like cases. Against 36 measured valence offsets at insulators, HSE06 was 0.73 eV off on average (36% of their size), mostly too low. That missed our marks, but beat predicting no change between like cases. HSE06's isotropic hyperfine couplings were a median of 22% from 9 measured ones. That missed our marks, but beat predicting no change between like cases. On SiO₂ on strained Si₀.₇₅Ge₀.₂₅(001): The disorder of so small a cell leaves a built-in field of about 0.5 V/nm in the film, in HSE06, which shifts its levels with depth. The alloy's order has two planes of pure Si and two of half Ge in turn, which a trend with depth will follow. The three planes beside interface 2 have no Ge."}], "members": [{"member": "0%: a dangling bond on Si, backed by three Si (a centre of the Pb family), with Si", "HSE06": -0.94, "HISS": -1.0, "r²SCAN": -0.91}, {"member": "25%: a dangling bond on Si, backed by two Si and one Ge (a centre of the Pb family), with Si₀.₇₅Ge₀.₂₅", "HSE06": -0.94, "HISS": -1.0, "r²SCAN": -0.91}], "agreement": {"margin": 0.05, "all methods": {"on_each_member's_sign": {"agree": 2, "disagree": 0}, "on_each_pair's_order": {"agree": 0, "disagree": 0, "too_close_to_tell": 1}}, "HISS against HSE06": {"on_each_member's_sign": {"agree": 2, "disagree": 0}, "on_each_pair's_order": {"agree": 0, "disagree": 0, "too_close_to_tell": 1}, "mean_difference": -0.06, "mean_absolute_difference_as_percent_of_the_mean_size": 6.4, "mean_absolute_difference_in_changes_between_members_as_percent_of_their_mean_size": null}, "r²SCAN against HSE06": {"on_each_member's_sign": {"agree": 2, "disagree": 0}, "on_each_pair's_order": {"agree": 0, "disagree": 0, "too_close_to_tell": 1}, "mean_difference": 0.03, "mean_absolute_difference_as_percent_of_the_mean_size": 3.2, "mean_absolute_difference_in_changes_between_members_as_percent_of_their_mean_size": null}}}]}